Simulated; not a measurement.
{"step": "SiHOH* → OH* + SiH*", "face": "Mo(321)", "about": "Part of a network of reactions for the thermal atomic layer deposition of Mo on itself. The slab was cut from the crystal at rev-vdW-DF2's lattice (a = 3.149 Å), and is 8.2 Å thick, with its lowest 45% of atoms held. It has narrow (110) terraces, between close-packed steps. In rev-vdW-DF2's tests of this slab with Cl, CO and an adatom, a finer k-mesh than the energies' moved an energy of adsorption by up to 0.02 eV (0.9%), a wider cell (where the site was the same) by 0.010 eV (0.5%), and more held layers by 0.007 eV (0.4%), where the percentages are of those energies' mean size.", "method": "Plane-wave PAW DFT in our DFT code. rev-vdW-DF2 made the structures and vibrations, from starts that learned potentials proposed, and r²SCAN+rVV10, optB88-vdW and RPBE are single points on those structures. optB88-vdW is close kin to rev-vdW-DF2, so their agreement shows little, and RPBE has no dispersion, so it binds large fragments too weakly. A star marks what is adsorbed. Each fragment is alone in its cell on a clean face, where a film that grows is crowded and rough. Energies are electronic, with no zero-point energy unless they say so. The slab is Mo66, with its lowest 30 atoms held, in a cell of 1.11 nm² by 25 Å, with a dipole correction. Its k-mesh is 2×2 shifted for structures and 3×3 for energies, which are extrapolated from a Gaussian smearing of 0.2 eV. Each energy had a search for lower electronic states. rev-vdW-DF2's also tested for a magnet, and the other methods have spin only where it found one. Wavenumbers are with the slab held still, so by the reduced mass the stretch of a bond to one of its atoms is too low, by up to about half where that atom is much the lighter. Reactants and products are each at their lowest found, and apart, from runs that aren't among those timed here. Atoms count as bonded within 1.22 times the sum of their covalent radii plus 0.1 Å, and hollows of different stacking aren't told apart.", "search": "The learned potential PET-MAD began 18 scans and 40 guesses with the bonds half made, and refined the lowest, which it also tried at 24 other places. Another learned potential climbed from 32 copies of the lowest tops. DFT tried 2 of the lowest paths, and a lower one may exist. Moves between sites and conformers are taken to be faster than the step. One calculator jumped between all these structures, which is the likely cause of any warning on its trajectory's energy.", "known_errors": ["Against 15 barriers of small molecules on Ru, Rh, Ir and NiAl, derived from measurements (three are those of functionals that match molecular beams, one of them RPBE), the mean absolute error was 0.41 eV (46% of the mean size) in rev-vdW-DF2, 0.50 (55%) in r²SCAN+rVV10, 0.35 (39%) in optB88-vdW and 0.16 (18%) in RPBE. On average rev-vdW-DF2 put the 7 from the gas 0.56 eV (77%) too low, the 5 splittings on the surface 0.29 eV (31%) too low and the 3 recombinations 0.28 eV (22%) too high. In rev-vdW-DF2, 29 differences between them of over 0.2 eV (0.87 on average) were 58% off, and 86% had the right sign. So rev-vdW-DF2 missed our pass mark (0.2 eV and 25%, with differences under 50% off and 85% right in sign). RPBE met it. Trends between faces are barely tested. No measured case had a halogen, a precursor or a large ligand, or was on Mo or a silicide.", "A random 162 steps were searched again on PET-MAD alone, about three times as hard and from another seed. In rev-vdW-DF2 its top was over 0.1 eV lower (about 14% of a typical barrier) in 24, and that much higher in 11. Only 10 of the lower ones were converged saddles that lead to the products, and those were at most 0.5 eV lower.", "As a test of the program alone, VASP made r²SCAN+rVV10 single points on the same structures for 1099 steps of smaller fragments without spin. Its barriers differed from our DFT code's by a mean 0.004 eV (0.6% of their mean size), and by at most 0.03."], "outcome": "The top is a saddle that was converged on DFT's forces, with a negative curvature along its mode. DFT relaxations from its two sides gave the structures before and after it. Those could stop at 0.05 eV/Å, so either may be a shelf and no true minimum.", "top_above_the_reactants_eV": {"rev-vdW-DF2": 0.21, "r²SCAN+rVV10": 0.29, "optB88-vdW": 0.21, "RPBE": 0.32, "range": "0.11 eV, 43% of their mean size (0.08 eV without RPBE)"}, "reaction_energy_eV": {"rev-vdW-DF2": -0.78, "r²SCAN+rVV10": -0.85, "optB88-vdW": -0.77, "RPBE": -0.66, "range": "0.19 eV, 25% of their mean size (0.08 eV without RPBE)", "signs": "agree"}, "rates": {"about": "By transition-state theory, at kT/h over the highest in free energy of the top and the two sides, with no tunnelling, diffusion or count of equivalent paths. Where two fragments meet, a constant is per site, and is to be multiplied by both coverages. The adsorbate's atoms vibrate harmonically on a rigid slab, with imaginary modes and those under 50 cm⁻¹ raised to that, which understates the entropy of what is loosely bound.", "°C": [200, 300, 400], "forward": {"rev-vdW-DF2_zero_point_change_to_the_top_eV": -0.03, "rev-vdW-DF2_prefactor_over_the_top_at_300_°C_per_s": "1.6e+12", "log10_rate_constant_per_s": {"rev-vdW-DF2": [10.3, 10.6, 10.9], "r²SCAN+rVV10": [9.4, 9.9, 10.2], "optB88-vdW": [10.2, 10.6, 10.8], "RPBE": [9.1, 9.6, 10.0], "range": [1.2, 1.0, 0.9], "range_without_RPBE": [0.9, 0.7, 0.7]}}, "backward": {"rev-vdW-DF2_zero_point_change_to_the_top_eV": 0.0, "rev-vdW-DF2_prefactor_over_the_top_at_300_°C_per_s": "3.9e+12", "log10_rate_constant_per_s": {"rev-vdW-DF2": [2.1, 3.9, 5.2], "r²SCAN+rVV10": [0.4, 2.6, 4.1], "optB88-vdW": [2.1, 3.9, 5.2], "RPBE": [2.1, 4.0, 5.2], "range": [1.7, 1.4, 1.1], "range_without_RPBE": [1.7, 1.3, 1.1]}}}, "in_rev-vdW-DF2": {"apart": {"SiHOH*": "Si to 6 Mo; H to 1 Mo", "OH*": "O to 2 Mo", "SiH*": "Si to 5 Mo; H to 1 Mo"}, "along_the_path": {"before": {"eV_against_the_top_on_the_structures_mesh": -0.19, "parting_O1–Si3_Å": 1.81, "bonded": "O to 1 Mo; Si to 6 Mo; H to 1 Mo"}, "top": {"eV_against_the_top_on_the_structures_mesh": 0.0, "parting_O1–Si3_Å": 2.32, "bonded": "O to 1 Mo; Si to 6 Mo; H to 1 Mo"}, "after": {"eV_against_the_top_on_the_structures_mesh": -1.79, "parting_O1–Si3_Å": 3.99, "bonded": "O to 2 Mo; Si to 6 Mo; H to 2 Mo"}}, "at_the_top": {"bonds_to_the_slab_Å": {"O1–Mo(s)": [2.03], "Si3–Mo(s)": [2.49, 2.56, 2.64, 2.87, 2.97, 3.02], "H4–Mo(s)": [1.94]}, "own_bonds_Å": {"O1–H2": 0.98, "Si3–H4": 1.65}, "bader_charge_e": -0.81, "bader_charges_e": {"O1": -1.15, "H2": 0.54, "Si3": 0.35, "H4": -0.56}, "work_function_eV": {"clean": 4.45, "with_it": 4.59}, "d_band_centre_of_the_bonded_atoms_when_clean_eV": -0.2, "largest_move_of_a_slab_atom_Å": 0.21, "wavenumbers_cm-1": "205i 130 155 250 289 456 534 583 637 1014 1344 3573", "structure_Å": "O1 0.00 0.00 1.81; H2 -0.08 0.97 1.89; Si3 2.01 -0.36 0.70; H4 1.79 -1.75 1.55; Mo(s) -0.88 -0.76 0.15; Mo(s) 1.01 -0.08 -1.57; Mo(s) 3.09 -1.95 -1.43; Mo(s) 4.01 0.45 -0.68; Mo(s) 2.01 2.32 -0.69; Mo(s) 1.12 -2.75 0.03"}}, "notes": ["Past the top further bonds part, to give OH* + H* + Si*, so the path doesn't end at the equation's products, and any backward rate follows only from detailed balance."], "run_times": ["a search for a fragment's poses with the learned potential PET-MAD (70 atoms): 172 s on 16 vCPUs (AMD EPYC).", "a search for a step's saddles with the learned potential PET-MAD (70 atoms): 295 s on 16 vCPUs (Intel Xeon).", "rev-vdW-DF2 search for a saddle and its ends in our DFT code, with the learned potential PET-MAD choosing the steps (70 atoms): 3,728 s on 16 vCPUs (Intel Xeon).", "rev-vdW-DF2 relaxation of a slab in our DFT code (66 atoms): 29 s on 16 vCPUs (AMD EPYC).", "rev-vdW-DF2 single point on a slab in our DFT code, with a search for lower electronic states, 3 runs (66 to 70 atoms): 16 to 417 s each on 16 vCPUs (AMD EPYC, Intel Xeon).", "r²SCAN+rVV10 single point on a slab in our DFT code, with a search for lower electronic states, 2 runs (66 to 70 atoms): 117 to 615 s each on 16 vCPUs (AMD EPYC, Intel Xeon).", "optB88-vdW single point on a slab in our DFT code, with a search for lower electronic states, 2 runs (66 to 70 atoms): 36 to 64 s each on 16 vCPUs (AMD EPYC).", "RPBE single point on a slab in our DFT code, with a search for lower electronic states, 2 runs (66 to 70 atoms): 34 to 68 s each on 16 vCPUs (AMD EPYC, Intel Xeon).", "searches for saddles and their ends with a learned potential, and not DFT (70 atoms): 25 s on one shared H100.", "rev-vdW-DF2 force constants of an adsorbate by finite differences in our DFT code (70 atoms): 1,195 s on 16 vCPUs (Intel Xeon)."]}